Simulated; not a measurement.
{"formula": "Pd2IrTe6", "space_group": "P-31m", "property": "relaxed structure and formation energy", "method": {"name": "r²SCAN+rVV10", "program": "dft", "known_error": "On layered crystals in our tests, it missed measured formation enthalpies by 0.08 eV per atom and volumes by 1.9% on average. Its competing phases and elements may have used any of our builds. Put on one zero, their energies agreed within 0.13 meV per atom in nine of ten, but about one magnetic run in fifty ended in another state."}, "notes": ["A learned potential took the relaxation's first steps, and DFT finished it. No distortion of lower symmetry was looked for, except any that an order of spins or orbitals brings, so the crystal may be unstable against one.", "The values with spin–orbit coupling rest on a further run, with no atom moved. All the others leave it out.", "The hull is built from a list of measured and predicted phases of these elements, in the same method. Most of those were relaxed by a learned potential and then loosely by DFT, which in a few left the potential's cell as it was.", "In our tests the cohesive energies of 22 transition metals missed by 0.4 eV per atom on average, and a compound carries its elements' errors in proportion.", "The states at the Fermi level are averaged over about 0.1 eV.", "The formation energy is relative to fcc Pd (ferromagnetic in r²SCAN+rVV10, unlike the real metal; the moments lower that metal by about 10 meV per Pd atom), fcc Ir and trigonal Te.", "Our list of phases has no other structure of this formula, so none was compared."], "values": {"formation_energy_eV_per_atom": -0.352, "energy_above_hull_meV_per_atom": 0, "cohesive_energy_eV_per_atom": 3.85, "band_gap_eV": 0.0, "states_at_fermi_level_per_eV_per_atom": 0.31, "unenhanced_sommerfeld_coefficient_mJ_per_K2_per_mol_of_atoms": 0.74, "density_g_per_cm3": 8.83, "volume_Å3_per_atom": 24.45, "magnetic_order": "none", "formation_energy_with_spin_orbit_eV_per_atom": -0.343, "band_gap_with_spin_orbit_eV": 0.0, "states_at_fermi_level_with_spin_orbit_per_eV_per_atom": 0.32, "dimensions_of_bonding": 2, "is_polar": false, "nearest_neighbours_Å": {"Ir–Te": 2.65, "Pd–Te": 2.71}, "neighbours": {"Pd": "6 Te at 2.71 Å [PdTe₆ octahedron, angles 82 to 97°]", "Ir": "6 Te at 2.65 Å [IrTe₆ octahedron, angles 84 to 96°]", "Te": "1 Ir at 2.65 Å and 2 Pd at 2.71 Å"}, "lowest_mixture_of_other_formulas": [{"formula": "PdIrTe4", "space_group": "P2/m", "share_of_atoms": 0.667, "formation_energy_eV_per_atom": -0.348, "structure_is_by_analogy": true}, {"formula": "PdTe2", "space_group": "P-3m1", "share_of_atoms": 0.333, "formation_energy_eV_per_atom": -0.349, "structure_is_from": "the Materials Project"}], "energy_above_that_mixture_meV_per_atom": -4}, "structure": {"cell": {"a": 6.968, "c": 5.233}, "sites": [["Pd", "2c", "1/3", "2/3", 0], ["Ir", "1a", 0, 0, 0], ["Te", "6k", 0.3266, 0, 0.2596]], "relaxed_in": "r²SCAN+rVV10", "before_relaxation": {"source": "a guess, made by putting other elements into another crystal's structure, and relaxing or resizing it with learned potentials", "space_group": "P-31m", "cell": {"a": 7.033, "c": 5.377}, "sites": [["Pd", "2c", "1/3", "2/3", 0], ["Ir", "1a", 0, 0, 0], ["Te", "6k", 0.3267, 0, 0.25]]}}, "notes_on_the_results": {"notes": ["Through its 6 Te, Pd shares edges with 3 Pd and 3 Ir. Through its 6 Te, Ir shares edges with 6 Pd.", "The strongest bonds, judged by their lengths, form layers, and the shortest contact between those is Te–Te at 3.39 Å.", "The relaxed crystal is itself among the listed phases, one built by analogy with a form of Pd₂AuTe₆.", "No lower state came from starting with parallel spins."]}, "run_times": {"relaxation_and_ground_state": ["The learned potential PET-MAD, first guess at the structure, which DFT may not use (9 atoms): 8 s on 4 vCPUs (AMD EPYC).", "r²SCAN+rVV10 single point, 4 runs (9 atoms): from 8 s (175 k-points, light settings) to 15 s (175 k-points, spin-polarised, light settings) on 4 vCPUs (AMD EPYC), summing to 51 s.", "r²SCAN+rVV10 relaxation, 2 runs (9 atoms): 12 s (162 k-points, 7 steps) and 14 s (490 k-points, 4 steps) on 16 vCPUs (AMD EPYC).", "r²SCAN+rVV10 single point with band energies (9 atoms, 288 k-points, bands at 157 k-points): 15 s on 16 vCPUs (AMD EPYC).", "r²SCAN+rVV10 single point with density of states (9 atoms, 96 k-points, 768-point k-mesh for the density of states): 10 s on 16 vCPUs (AMD EPYC).", "r²SCAN+rVV10+SOC single point with density of states (9 atoms, 96 k-points, 768-point k-mesh for the density of states): 24 s on 16 vCPUs (AMD EPYC).", "Together these used 24 vCPU-minutes."]}}